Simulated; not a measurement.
{"formula": "Tl2GdP2S7", "space_group": "C2/m", "property": "refractive index and optical absorption", "method": {"name": "r²SCAN+rVV10 by independent particles, moved to HSE06's gap, without excitons, local fields, phonons or spin–orbit coupling", "program": "dft", "known_error": "We have no test on magnets, and in our tests on 54 other crystals with direct gaps over 1.2 eV, it missed the refractive index measured below the gap by 3% on average."}, "notes": ["The onsets share the error of HSE06's gap. In our tests on 150 semiconductors to which it gave 1 to 4 eV, HSE06 missed the measured gap by 0.3 eV on average, and was up to about 1 eV too narrow in ionic ones.", "Coordinates of k are in the reciprocal axes of the conventional cell.", "The remaining notes are on the crystal's structure and ground state.", "The gap in r²SCAN+rVV10 is typically 20 to 30% too narrow, by our tests.", "r²SCAN+rVV10 can choose the wrong magnetic order, or give one to a crystal that really has none."], "caution": "The crystal's structure or ground state is in some doubt; see the notes after the results.", "structure": {"cell": {"a": 20.607, "b": 6.615, "c": 9.231, "beta": 108.71}, "sites": [["Tl", "4i", 0.0122, 0, 0.2586], ["Tl", "4i", 0.3189, 0, 0.6865], ["Gd", "4i", 0.3413, 0, 0.1615], ["P", "4i", 0.1652, 0, 0.0551], ["P", "4i", 0.4504, 0, 0.5216], ["S", "4i", 0.2199, 0, 0.9042], ["S", "4i", 0.2306, 0, 0.2737], ["S", "4i", 0.4757, 0, 0.7492], ["S", "8j", 0.1003, 0.25, 0.5843], ["S", "8j", 0.1028, 0.247, 0.0166]], "relaxed_in": "r²SCAN+rVV10", "starting_structure": "a guess, made by putting other elements into another crystal's structure, and relaxing or resizing it with learned potentials"}, "values": {"refractive_index_at_long_wavelengths": 2.42, "electronic_permittivity": 5.84, "refractive_index_at_589_nm": 2.54, "refractive_index_at_589_nm_by_polarisation": {"at 20° from a": 2.46, "along b": 2.58, "at 39° from c": 2.59}, "birefringence_at_long_wavelengths": 0.115, "birefringence_at_589_nm": 0.129, "abbe_number": 15, "onset_of_direct_absorption_at_1_per_μm_eV": 3.35, "onset_above_band_gap_eV": 0.36, "onset_of_direct_absorption_at_10_per_μm_eV": 3.92, "direct_absorption_at_589_nm_per_μm": 0, "efficiency_of_an_ideal_solar_cell_0.5_μm_thick_by_direct_absorption_percent": 2.3}, "ground_state": {"method": "r²SCAN+rVV10", "program": "dft", "energy_above_hull_meV_per_atom": 0, "magnetic_order": "ferromagnetic", "kind_of_order_is_decided_in_this_method": false}, "notes_on_the_results": {"notes": ["Every transition is moved up by 0.65 eV, which makes the least direct gap 3.00 eV, as in HSE06. That is also its band gap.", "The transition across r²SCAN+rVV10's least direct gap, at a point near k = (0.37, 0, −0.43), is weak: its Kane energy 2|p|²/m is 0.07 eV, as a mean over polarisations. The first transition at that point whose mean Kane energy is 1 eV or more lies 1.01 eV higher.", "Direct absorption that is under 1 per μm, but can still matter in a thick piece, begins at the least direct gap of 3.00 eV.", "Some polarisation reaches 1 per μm at 3.22 eV, and at 3.42 eV all of them do, a spread of 0.20 eV. The first polarisation lies along b and the last at 16° from c, 90° apart.", "Up to 10 eV, the mean ε₂, smoothed by 0.1 eV, has a peak of 11 at 6.0 eV.", "Sunlight (AM1.5G) offers 1.9 mA/cm² above the band gap of 3.00 eV, of which a film 500 nm thick on a mirror, with no reflection at its front, absorbs 0.9. With only the radiative loss of a perfect absorber with that gap, a film's efficiency would be 2.3%.", "In a magnet one shift for all transitions is crude, and those within an ion's own shell, which colour many such crystals, are missing. Local fields, which are strong in a molecule or a molecular ion, would lower the index most along its bonds, and can halve the birefringence. If p, d or f levels of Tl form a band edge, spin–orbit coupling mixes them, which can brighten a weak or forbidden transition, though not one that parity forbids, and can shrink the spread between polarisations. r²SCAN+rVV10 misplaces the f levels of Gd, so the transitions from or to them are unreliable.", "The remaining notes are on the crystal's structure and ground state.", "The magnetic order is undecided, since the lowest states are too close to rank with confidence."]}, "run_times": {"this_property": ["HSE06 single point with band energies (24 atoms, 15 k-points, bands at 8 k-points, spin-polarised): 56 s on 16 vCPUs (AMD EPYC).", "r²SCAN+rVV10 single point with independent-particle optics (24 atoms, 64 k-points, 32-point k-mesh for the optics, 236 bands, k·p interpolation between the k-points, spin-polarised): 2.4 min on 16 vCPUs (Intel Xeon).", "r²SCAN+rVV10 single point with independent-particle optics (24 atoms, 64 k-points, 1 k-point for the optics, 66 empty bands, spin-polarised): 2.1 min on 16 vCPUs (Intel Xeon).", "Together these used 87 vCPU-minutes."]}}